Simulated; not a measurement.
{"formula": "Mg2CoBr6", "space_group": "P-31m", "property": "altermagnetism and spin splitting", "method": {"name": "r²SCAN+U+rVV10 (U = 2.3 eV on Co)", "program": "dft", "known_error": "Its classing of a given order agreed with a second analysis for all 137 antiferromagnets in our tests, so it is as sure as the calculated order and structure."}, "notes": ["In the calculated order, spins are opposed in all of the Co–Co pairs at 6.22 Å and in none at 6.58 Å. The real crystal's pattern can be another.", "The remaining notes are on the crystal's structure and ground state.", "In our tests on five chlorides and bromides, the gap in r²SCAN with a U was up to 1.5 eV too narrow.", "r²SCAN+U+rVV10 can choose the wrong magnetic order, or give one to a crystal that really has none."], "values": {"is_altermagnet": false, "largest_spin_moment_within_a_sphere_μB": 2.67}, "structure": {"cell": {"a": 6.58, "c": 6.22}, "sites": [["Mg", "2c", "1/3", "2/3", 0], ["Co", "1a", 0, 0, 0], ["Br", "6k", 0.3276, 0, 0.238]], "relaxed_in": "r²SCAN+U+rVV10 (U = 2.3 eV on Co)", "starting_structure": "a calculated one from the Alexandria database"}, "ground_state": {"method": "r²SCAN+U+rVV10", "program": "dft", "energy_above_hull_meV_per_atom": 3, "magnetic_order": "antiferromagnetic"}, "notes_on_the_results": {"notes": ["It isn't an altermagnet, since a translation takes one spin's atoms to the other's, which makes the two spins' bands the same at every k-point. None of the orders that were searched is one."]}}